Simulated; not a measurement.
{"formula": "CaZn4", "space_group": "I4/mmm", "property": "optical response and colour of a metal", "method": {"name": "r²SCAN", "program": "dft", "known_error": "In our tests on 21 metals, its reflectance near 633 nm missed the measured one by 4 percentage points in the median, but by 19 to 28 in copper, TiN and AuAl₂, and in an earlier test by 38 in VN."}, "notes": ["The spectrum is that of independent particles, without local fields or spin–orbit coupling. The free electrons' damping isn't calculated, but taken as 0.1 eV. The transitions between bands are smeared by 0.1 eV, and their lifetimes, which would smooth peaks and dips, are left out.", "A reflectance is a flat surface's at normal incidence, and the colour is that of its mirror reflection in daylight. They and ε are means over polarisations. The film is free-standing and has that mean ε, and the sunlight is AM1.5G. The sphere is far smaller than the wavelength, and a value for a range is a mean over photon energy.", "The lowest plasmon is taken as the first energy at which ε₁ rises through zero with an ε₂ under 2, or under 5 if that zero is sharp. The strongest peak of energy loss can lie far higher. Over 8 eV ε₁ often grazes zero, so the plasmon can be many eV wide, and another zero could have counted. Its energy hasn't been tested against measurement."], "structure": {"cell": {"a": 6.14, "c": 4.693}, "sites": [["Ca", "2a", 0, 0, 0], ["Zn", "8j", 0.1983, 0.5, 0]], "relaxed_in": "r²SCAN", "starting_structure": "a calculated one from the Alexandria database"}, "values": {"unscreened_plasma_energy_of_free_electrons_eV": 6.25, "least_unscreened_plasma_energy_over_polarisations_eV": 6.13, "polarisation_of_plasmon_and_onset": "none, as they are those of the mean ε", "lowest_plasmon_eV": 12.08, "interband_onset_eV": null, "reflectance_percent": {"450 nm": 76, "550 nm": 71, "633 nm": 72, "650 nm": 73}, "permittivity_at_633_nm": {"ε1": -19, "ε2": 26}, "interband_ε2": {"0.5 eV": 34, "0.75 eV": 46, "1 eV": 46, "1.25 eV": 41, "1.5 eV": 38, "2 eV": 24, "3 eV": 8.8, "5 eV": 3.5}, "plasmonic_quality_−ε1/ε2_at_633_nm": 0.74, "colour_CIELAB": {"L*": 87, "a*": 2, "b*": -4, "C*": 4}, "sunlight_absorbed_by_an_opaque_piece_percent": 27, "daylight_through_a_10_nm_film_percent": 17, "width_of_hyperbolic_range_eV": 0.0, "absorption_of_a_small_sphere_in_water_um2_per_um3": {"400 to 700 nm": 10, "700 to 1350 nm": 3.2}, "mean_interband_ε2_from_800_to_2500_nm": 42}, "ground_state": {"method": "r²SCAN", "program": "dft", "energy_above_hull_meV_per_atom": 85, "magnetic_order": "none"}, "notes_on_the_results": {"notes": ["The free electrons' plasma energy is 6.25 eV (6.3 across c and 6.1 along c). With the transitions between bands, the lowest plasmon lies at 12.08 eV, where the mean ε₁ rises through zero and ε₂, with the free electrons' part, is 0.55.", "Up to 8 eV, the mean ε₂ of the transitions between bands has a local peak of 46 at 0.9 eV. It is already over 1 at 0.3 eV, the lowest energy that is looked at, so no onset is given. A clear window, in which it stays under 1 just above the plasmon, is looked for only where the plasmon lies under 5 eV.", "At 633 nm, by axis, ε is −25 + 30i across c and −9.2 + 18i along c. Depending on the polarisation, it reflects 76% across c and 64% along c, a contrast of 13 points by the unrounded values.", "The absorption of a small sphere of it in water has no strong, clear peak between 0.5 and 5 eV, but rises to 138 μm² per μm³ by 5 eV. The sphere's plasmon needs ε₁ near −3.5 and a small ε₂.", "The remaining notes are on the crystal's structure and ground state.", "Another structure of this formula, one from Alexandria in space group I4/mmm too but with its atoms arranged differently, lies 59 meV per atom below the crystal."]}, "run_times": {"this_property": ["r²SCAN single point with independent-particle optics (5 atoms, 9×9×9 k-mesh, 62 bands, k·p interpolation between the k-points): 61 s on 4 vCPUs (Intel Xeon)."]}}